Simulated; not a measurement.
{"formula": "Ta2TeO8", "space_group": "C2/m", "property": "band gap", "method": {"name": "HSE06, without phonons or spin–orbit coupling, but for the values that name the coupling", "program": "dft"}, "notes": ["The change that spin–orbit coupling makes to the gap is from HSE06 made self-consistent with it.", "Coordinates of k are in the reciprocal axes of the conventional cell."], "structure": {"cell": {"a": 9.013, "b": 5.948, "c": 6.059, "beta": 98.52}, "sites": [["Ta", "4i", 0.3807, 0, 0.2969], ["Te", "2a", 0, 0, 0], ["O", "4i", 0.1634, 0, 0.2338], ["O", "4i", 0.3911, 0, 0.6044], ["O", "8j", 0.0985, 0.2249, 0.8501]], "relaxed_in": "r²SCAN", "starting_structure": "a calculated one from the Alexandria database"}, "values": {"band_gap_eV": 4.42, "gap_type": "indirect", "valence_top_at": "zone-boundary point k = (0, 0, 0.5)", "conduction_bottom_at": "zone-boundary point k = (1, 0, 0)", "least_direct_gap_eV": 4.5, "least_direct_gap_at": "zone-boundary point k = (1, 0, 0)", "band_gap_with_spin_orbit_eV": 4.43, "least_direct_gap_with_spin_orbit_eV": 4.5}, "ground_state": {"method": "r²SCAN", "program": "dft", "energy_above_hull_meV_per_atom": 89, "band_gap_eV": 3.31, "band_gap_with_spin_orbit_eV": 3.31, "magnetic_order": "none"}, "notes_on_the_results": {"on_the_method": {"known_error": "In our tests on 35 oxides of early transition metals to which it gave over 4 eV, HSE06's gap was always wider than the measured one, mostly an edge of absorption, by 1.0 eV on average."}}, "run_times": {"this_property": ["HSE06 single point with band energies, 2 runs (11 atoms): 12 s (36 k-points, bands at 5 k-points) and 12 s (3×3×3 k-mesh, bands at 2 k-points) on 16 vCPUs (AMD EPYC).", "HSE06+SOC single point with band energies (11 atoms, 3×3×3 k-mesh, bands at 2 k-points): 54 s on 16 vCPUs (AMD EPYC).", "Together these used 21 vCPU-minutes."]}}